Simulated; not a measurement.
{"formula": "TlInP2Se6", "space_group": "P-1", "property": "relaxed structure and ground state", "method": {"name": "revPBE", "program": "dft", "in_general": "The crystal is relaxed with density functional theory in a plane-wave PAW code, using revPBE, a GGA functional, with spin. DFT starts from a learned potential's guess (PET-MAD or PET-OMat) where that lies near the starting structure, and from the starting structure too where the guess goes far. A few collinear magnetic orders are tried wherever a moment survives, and the relaxation keeps the starting symmetry unless such an order lowers it. All this is at 0 K, for perfectly ordered crystals, without zero-point energy, spin–orbit coupling, a Hubbard U or long-range dispersion forces.", "caveats": ["Spin–orbit coupling, which is left out, may narrow this gap. In our tests on 202 insulators with thallium, pooled over methods from PBE and r²SCAN to hybrids and G₀W₀, it took 0.15 eV off the gap in the median, and up to 1.0."]}, "values": {"volume_Å3_per_atom": 38.0, "density_g_per_cm3": 3.74, "formation_energy_eV_per_atom": -0.285, "band_gap_eV": 1.59, "least_direct_gap_eV": 1.75, "magnetic_order": "none"}, "structure": {"cell": {"a": 6.72, "b": 9.302, "c": 13.406, "alpha": 110.42, "beta": 98.13, "gamma": 98.43}, "sites": [["Tl", "2i", 0.1874, 0.3008, 0.0162], ["In", "2i", 0.29, 0.0712, 0.5902], ["P", "2i", 0.1331, 0.7089, 0.2858], ["P", "2i", 0.1679, 0.9379, 0.254], ["Se", "2i", -0.0299, 0.2282, 0.5524], ["Se", "2i", 0.1399, 1.0008, 0.7531], ["Se", "2i", 0.0998, 0.4736, 0.8421], ["Se", "2i", 0.2655, 0.9045, 0.1027], ["Se", "2i", 0.438, 0.645, 0.295], ["Se", "2i", 0.4068, 0.1125, 0.4001]], "relaxed_in": "revPBE", "starting_structure": "a measured one from the Crystallography Open Database", "before_relaxation": {"space_group": "P-1", "cell": {"a": 6.431, "b": 7.5, "c": 12.124, "alpha": 100.55, "beta": 93.74, "gamma": 113.45}, "sites": [["Tl", "2i", 0.1888, 0.3281, 0.0387], ["In", "2i", 0.2938, 0.0696, 0.5937], ["P", "2i", 0.066, 0.6531, 0.2967], ["P", "2i", 0.1999, 0.946, 0.2467], ["Se", "2i", 0.0563, 0.285, 0.5373], ["Se", "2i", 0.0946, 0.9807, 0.7765], ["Se", "2i", 0.2043, 0.5604, 0.8306], ["Se", "2i", 0.329, 0.9095, 0.0897], ["Se", "2i", 0.3573, 0.5744, 0.3171], ["Se", "2i", 0.4689, 0.1586, 0.39]]}}, "measured": ["The calculation began from the structure of COD 4000513 (McGuire et al., Chemistry of Materials, 2005, doi:10.1021/cm050412c)."], "notes_on_the_results": {"notes": ["Relaxed TlInP₂Se₆: space group P-1, 20 atoms in the primitive cell, 38.00 Å³ per atom, 3.74 g/cm³", "Neighbours: Tl has 4 Se at 3.20 to 3.59 Å [TlSe₄, all to one side, with angles of 64 to 139°; 1 more Se at 3.92 Å]. In has 6 Se at 2.76 to 2.90 Å [InSe₆ octahedron, angles 84 to 102°]. P1 and P2 have 3 Se at 2.15 to 2.28 Å and 1 P at 2.30 Å. Se1 and Se6 have 1 P at 2.27 to 2.28 Å and 2 In at 2.85 to 2.90 Å. Se2 has 1 P at 2.22 Å, 1 In at 2.77 Å (P–Se–In 105°) and 1 Tl at 3.59 Å. Se3 has 1 P at 2.17 Å and 2 Tl at 3.30 and 3.34 Å. Se4 has 1 P at 2.15 Å and 1 Tl at 3.20 Å (P–Se–Tl 87°). Se5 has 1 P at 2.21 Å and 1 In at 2.76 Å (P–Se–In 104°). The shortest Tl–P distance is 3.76 Å.", "The strongest bonds, judged by their lengths, form layers, and the shortest contact between those is Tl–Se at 4.31 Å.", "DFT ends in this structure both from the starting structure and from a learned potential's guess.", "Formation energy: −0.285 eV per atom, from hcp Tl (space group P6_3/mmc), tetragonal In (space group I4/mmm), black P (space group Cmce; measured enthalpies usually start from red P or else from white P, which lies higher) and trigonal Se (space group P3_121).", "Magnetism: no moments survive from a start with parallel spins.", "Band gap (revPBE): 1.59 eV, indirect, from a point near k = (0.39, 0.36, −0.03) to Γ. The least direct gap is 1.75 eV, at a point near k = (0, 0, 0.33). Spin–orbit coupling, which is left out, may narrow this gap. In our tests on 202 insulators with thallium, pooled over methods from PBE and r²SCAN to hybrids and G₀W₀, it took 0.15 eV off the gap in the median, and up to 1.0. Here k is in the reciprocal axes of the conventional cell."]}, "run_times": {"this_calculation": ["revPBE single point, 2 runs (20 atoms, 18 k-points, spin-polarised): 24 to 25 s each on 4 vCPUs (AMD EPYC).", "revPBE relaxation, 5 runs (20 atoms): from 7 s (12 k-points, 2 steps) to 32 s (18 k-points, 17 steps) on 16 vCPUs (AMD EPYC), summing to 1.7 min.", "revPBE single point with band energies, 3 runs (20 atoms, 18 k-points): from 21 s (bands at 69 k-points) to 24 s (bands at 53 k-points) on 16 vCPUs (AMD EPYC), summing to 67 s.", "Together these used 48 vCPU-minutes."]}}